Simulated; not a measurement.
{"formula": "MoTeO6", "space_group": "R-3", "property": "self-trapping of a carrier as a small polaron", "of": {"carrier": "electron"}, "method": {"name": "r²SCAN supercell at one k-point, searched from several distortions in PBEsol, with the carrier's self-interaction avoided by taking its energy from an orbital of the distorted, neutral cell and its forces from a run with a twentieth of it, and corrected for the cell's size", "program": "VASP 6.6.1, with our DFT code for the permittivities, and pydefect 0.10.1 for the correction", "known_error": "In 34 cases in oxides and halides, of which only three were free holes, it agreed with measurement on whether a carrier traps itself."}, "notes": ["A starting distortion around a single atom was calculated for Mo and Te, and for no other element.", "The values leave out spin–orbit coupling.", "The remaining notes are on the crystal's structure and ground state.", "The gap in r²SCAN is typically 20 to 30% too narrow, by our tests."], "caution": "Some of these results are doubtful; see the notes after them.", "values": {"trapping_energy_eV": 0.0}, "structure": {"cell": {"a": 5.05, "c": 13.12}, "sites": [["Mo", "3a", 0, 0, 0], ["Te", "3b", 0, 0, 0.5], ["O", "18f", -0.0002, 0.3927, 0.2506]], "relaxed_in": "r²SCAN", "starting_structure": "a calculated one from the Alexandria database"}, "ground_state": {"method": "r²SCAN", "program": "our DFT code", "energy_above_hull_meV_per_atom": 56, "magnetic_order": "none"}, "notes_on_the_results": {"notes": ["The supercell has 64 atoms, and its images lie 10.1 Å apart. In that cell, at one mean-value k-point, away from Γ, VASP relaxed two starting distortions with PBEsol, in which none bound the electron, and then the likeliest of them with r²SCAN. In r²SCAN, at that k-point, the undistorted cell's lowest empty orbital is 54% on Mo, 32% on O and 14% on Te, counting only what lies within spheres about the atoms, which would miss much of it if it is s-like.", "No self-trapped electron was found. Held on a single Mo (one with 6 O neighbours), it costs 0.08 eV more than a free electron at the conduction-band bottom, and is on the verge of spreading out. So the trapping energy is given as 0, though that cost is within this method's error. A large polaron, wider than the cell, isn't ruled out."]}, "run_times": {"this_property": ["Our DFT code, r²SCAN single point (8 atoms, 98 k-points): 6 s on 4 vCPUs (Intel Xeon).", "Our DFT code, r²SCAN DFPT Γ-point phonons, permittivity and Born charges with their ground state (8 atoms, 162 k-points, further k-points of its own for the field's response): 69 s on 16 vCPUs (Intel Xeon).", "pydefect, finite-size charge corrections, 2 runs: 2 to 3 s each on 4 vCPUs (AMD EPYC)."]}}